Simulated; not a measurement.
{"formula": "LuTe3", "space_group": "Cmcm", "property": "electric field gradients and quadrupole couplings", "method": {"name": "r²SCAN+rVV10", "program": "dft", "known_error": "In our tests on 74 crystals, 83 quadrupole couplings of various elements lay typically 10% from the measured ones, and within 25% four times in five, though small ones can be far off."}, "notes": ["The gradients are for atoms at rest. Vzz is the tensor's principal value of largest size. A coupling is the size of eQVzz/h, for the isotope's tabulated quadrupole moment Q (Stone, IAEA, INDC(NDS)-0833, 2021). A site's number counts its element's sites in the structure's order.", "Spin–orbit coupling is left out, which can move the gradients at and beside Lu and Te. In our tests it moved some heavy elements' by next to nothing, and Bi's in Bi₂Se₃ by over half."], "caution": "Some of these results are doubtful; see the notes after them.", "values": {"sites": {"Lu": {"Vzz_1e21_V_per_m2": -3.3, "asymmetry": 0.18, "Vzz_axis": "along b (towards a neighbouring Te)", "isotope": "175Lu", "quadrupole_coupling_size_MHz": 278, "highest_NQR_line_MHz": 59.4}, "Te1": {"Vzz_1e21_V_per_m2": -4.86, "asymmetry": 0.67}, "Te2": {"Vzz_1e21_V_per_m2": -58.5, "asymmetry": 0.12}, "Te3": {"Vzz_1e21_V_per_m2": -59.8, "asymmetry": 0.04}}}, "structure": {"cell": {"a": 4.223, "b": 25.357, "c": 4.346}, "sites": [["Lu", "4c", 0, 0.1709, 0.25], ["Te", "4c", 0, 0.2937, 0.25], ["Te", "4c", 0, 0.5737, 0.25], ["Te", "4c", 0, 0.9262, 0.25]], "relaxed_in": "r²SCAN+rVV10", "starting_structure": "a calculated one from the Materials Project"}, "ground_state": {"method": "r²SCAN+rVV10", "program": "dft", "energy_above_hull_meV_per_atom": 30, "magnetic_order": "none"}, "notes_on_the_results": {"notes": ["At Te1, Te2 and Te3, a coarser mesh of k-points may change the gradient by up to a quarter, or by 0.04 × 10²¹ V/m² where it is small."]}, "run_times": {"this_property": ["r²SCAN+rVV10 single point with electric field gradients, 2 runs (8 atoms): 24 s (810 k-points) and 28 s (1,760 k-points) on 16 vCPUs (AMD EPYC)."]}}